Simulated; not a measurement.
{"material": "amorphous Ta₀.₉Y₀.₁O₂.₄ on monolayer WS₂", "family": "amorphous insulators on monolayer channels", "design": {"channel": "WS2", "host": "Ta", "guest": "Y", "share": 0.1, "nitrogen": 0}, "what": "one periodic stack of amorphous Ta₀.₉Y₀.₁O₂.₄ and monolayer WS₂, with two interfaces", "formula": "Ta29W12Y3H8O81S24", "method": "A stack is periodic, with one perfect trigonal prismatic sheet of 12 formula units between the two faces of a film of the insulator. The film was melted and quenched alone by the learned potential PET-MAD, with every mass set to 25 u, and four hydrogens on each face, which extra anions balance (two H₂O in an oxide). Restraints kept it within 21 Å, the anions apart, and each hydrogen on an anion near its face. That potential, with D3's dispersion, laid the sheet on the film and set the stack's height. Then r²SCAN+rVV10 relaxed its atoms for up to about eight steps at Γ, and r²SCAN at one other k-point lined up the sheet and the film's middle by the potentials at their atoms. The insulator's edges are medians over 6 cells of the glass alone, which PET-MAD quenched and r²SCAN relaxed. They are from PBE0 with 1/ε∞ of exact exchange, in one snapshot of PET-MAD's zero-point and 300 K vibrations. The sheet is cut from the 2H crystal, as r²SCAN+rVV10 relaxes that. Its edges are the free sheet's in HSE06, each moved as spin–orbit coupling moves r²SCAN's. The code is our DFT code, but for the crystal, the spin–orbit shifts and the glass's ε∞, which are VASP's.", "check_against_measurements": {"summary": "This method failed its check, against 20 barriers for holes by photoemission on MoS₂ and WS₂ of one or more layers. A change of insulator was 1.31 eV off (root mean square), where 0.5 was allowed and predicting no change gives 1.28. The values were 1.0 eV off, and the worst, one each of TiO₂ and ZnO, 2.5 eV. Three changes of channel on silica were 0.95 eV off, against 0.57. Six conduction edges by internal photoemission were from 0.4 eV too low to 1.4 eV too high. These figures are from before hydrogen was tethered to the anions in the melt. The channel's gap, which the barrier for electrons subtracts, is unchecked, as are the density, the permittivity and the bonds.", "properties": {}}, "caveats": ["The barriers rest on the dipoles of the film's faces, which the potential and the assumed amount of hydrogen set, and the standard errors leave that out. The potential feels no long-range field, and nothing keeps a film unpolarised. So a stack's barriers are for the film's middle, between faces whose own can differ by 2 eV. An insulator that is grown on a sheet may meet it quite differently, and its screening of the sheet's gap isn't included.", "A stack has a gap if r²SCAN gives it over 0.3 eV at its one k-point. The others are averaged in, and the mean is unsound if they are the majority.", "By our own rule, a cell is partly crystallised if its cations' strongest Bragg peak is over half a perfect crystal's. Glassy ones have 0.15 to 0.4 of it, and some lie between.", "The hybrid's gaps of these glasses can miss those of real films by about 2 eV either way. Silica's is 9.9 eV against a measured 8.9 (Afanas'ev and Stesmans, 2000).", "The quick quench leaves defects in some films, such as molecules of water, or silicon with under four anions."], "this_stack": {"electron_barrier_ev": 0.633, "hole_barrier_ev": 2.843, "r2scan_gap_at_one_k_point_ev": 2.069}, "mean_of_all_stacks": {"electron_barrier_ev": 0.688, "hole_barrier_ev": 2.789, "percent_with_a_gap": 100.0}, "partly_crystallised": false, "strongest_bragg_peak_of_the_cations": 0.335, "closest_pair_across_without_hydrogen": {"atoms": "S–O", "angstrom": 2.68}, "hydrogens_on_no_anion": 0, "oxygens_with_two_or_more_hydrogens": 1, "quench_ps": 13.8, "structure_from_learned_potential": {"lattice_angstrom": [[10.97, 0.0, 0.0], [-5.485, 9.5, 0.0], [0.0, 0.0, 24.839]], "sites_fractional": [["W", 0.1729, 0.6614, 0.0539], ["S", 0.8398, 0.3295, 0.9902], ["S", 0.8389, 0.3269, 0.1154], ["W", 0.3386, 0.9939, 0.0532], ["S", 0.0066, 0.6618, 0.9914], ["S", 0.0057, 0.6615, 0.1168], ["W", 0.1724, 0.1606, 0.0527], ["S", 0.8391, 0.8266, 0.9898], ["S", 0.839, 0.8293, 0.1157], ["W", 0.3404, 0.4944, 0.0544], ["S", 0.006, 0.1618, 0.9893], ["S", 0.0035, 0.1603, 0.1135], ["W", 0.5056, 0.8281, 0.0531], ["S", 0.176, 0.4956, 0.9918], ["S", 0.1714, 0.4933, 0.1167], ["W", 0.5055, 0.3277, 0.0533], ["S", 0.172, 0.9937, 0.9902], ["S", 0.1723, 0.9956, 0.1161], ["W", 0.6726, 0.6613, 0.0533], ["S", 0.3392, 0.3288, 0.9906], ["S", 0.3378, 0.3258, 0.1164], ["W", 0.8375, 0.9934, 0.0519], ["S", 0.5049, 0.6601, 0.9908], ["S", 0.5071, 0.6629, 0.1166], ["W", 0.6717, 0.1606, 0.0526], ["S", 0.3376, 0.8263, 0.9904], ["S", 0.3397, 0.8285, 0.1164], ["W", 0.8393, 0.4952, 0.0534], ["S", 0.505, 0.1612, 0.9901], ["S", 0.5058, 0.161, 0.1158], ["W", 0.0056, 0.8282, 0.0536], ["S", 0.6729, 0.4946, 0.9905], ["S", 0.6726, 0.4947, 0.1162], ["W", 0.0061, 0.3284, 0.0524], ["S", 0.6713, 0.9942, 0.9894], ["S", 0.6728, 0.9953, 0.1152], ["O", 0.4269, 0.5969, 0.8015], ["Ta", 0.8933, 0.9817, 0.5977], ["O", 0.9057, 0.3648, 0.2445], ["O", 0.9249, 0.0233, 0.4264], ["O", 0.4035, 0.6109, 0.5548], ["O", 0.3125, 0.0292, 0.464], ["Ta", 0.7986, 0.4102, 0.7487], ["O", 0.6146, 0.2618, 0.7596], ["O", 0.1126, 0.6332, 0.4139], ["O", 0.7673, 0.8703, 0.3365], ["Ta", 0.2166, 0.8421, 0.4433], ["O", 0.92, 0.062, 0.522], ["Ta", 0.7605, 0.4683, 0.6038], ["O", 0.4655, 0.1324, 0.8555], ["O", 0.3893, 0.2129, 0.3821], ["O", 0.0372, 0.3504, 0.4223], ["O", 0.8522, 0.433, 0.8243], ["Ta", 0.3296, 0.8227, 0.6611], ["O", 0.6192, 0.5144, 0.3795], ["Y", 0.0737, 0.7632, 0.5909], ["O", 0.1852, 0.5546, 0.509], ["O", 0.9198, 0.448, 0.3424], ["Ta", 0.0073, 0.2775, 0.6956], ["O", 0.9642, 0.8819, 0.7274], ["O", 0.6582, 0.3474, 0.3108], ["O", 0.8057, 0.418, 0.672], ["O", 0.898, 0.1464, 0.315], ["Ta", 0.3402, 0.8437, 0.3022], ["O", 0.3281, 0.7435, 0.7297], ["O", 0.5806, 0.2748, 0.4565], ["Ta", 0.6553, 0.5578, 0.4603], ["O", 0.0911, 0.7557, 0.5018], ["Ta", 0.453, 0.1265, 0.5905], ["O", 0.7484, 0.0512, 0.5999], ["O", 0.3423, 0.2971, 0.8316], ["O", 0.0533, 0.5246, 0.9065], ["O", 0.5085, 0.8459, 0.2827], ["O", 0.0686, 0.0407, 0.3308], ["O", 0.1768, 0.8465, 0.6772], ["Ta", 0.7138, 0.9591, 0.2836], ["O", 0.8371, 0.27, 0.4938], ["O", 0.9415, 0.5308, 0.5719], ["O", 0.7741, 0.88, 0.6601], ["Ta", 0.6592, 0.1517, 0.4702], ["O", 0.4598, 0.4342, 0.471], ["Ta", 0.155, 0.5152, 0.3724], ["O", 0.5894, 0.9165, 0.7512], ["O", 0.3165, 0.2654, 0.28], ["Ta", 0.0404, 0.2189, 0.4722], ["Ta", 0.4509, 0.2299, 0.3148], ["O", 0.0129, 0.1344, 0.6478], ["O", 0.3305, 0.876, 0.3741], ["O", 0.6769, 0.1193, 0.273], ["Y", 0.1554, 0.0431, 0.6887], ["Ta", 0.2941, 0.4024, 0.7843], ["O", 0.8213, 0.5294, 0.4287], ["O", 0.8134, 0.7626, 0.4379], ["O", 0.3833, 0.2101, 0.5415], ["O", 0.2995, 0.396, 0.6156], ["O", 0.1096, 0.3174, 0.5361], ["O", 0.8542, 0.6694, 0.6391], ["O", 0.0842, 0.871, 0.402], ["O", 0.7906, 0.9482, 0.223], ["Ta", 0.8038, 0.7294, 0.7045], ["O", 0.6932, 0.771, 0.7637], ["Ta", 0.1192, 0.2047, 0.2931], ["O", 0.226, 0.6448, 0.3125], ["O", 0.4086, 0.0568, 0.2926], ["O", 0.1497, 0.6837, 0.8094], ["Ta", 0.7864, 0.5247, 0.3551], ["O", 0.5408, 0.0787, 0.5294], ["O", 0.212, 0.8348, 0.2473], ["O", 0.6495, 0.2742, 0.5942], ["O", 0.7982, 0.5809, 0.7482], ["O", 0.7262, 0.5304, 0.5237], ["O", 0.5054, 0.0237, 0.6586], ["O", 0.7037, 0.1743, 0.3872], ["O", 0.2968, 0.0603, 0.7577], ["O", 0.1387, 0.2493, 0.7376], ["O", 0.2271, 0.6663, 0.6145], ["O", 0.3807, 0.2071, 0.6485], ["Ta", 0.7709, 0.8904, 0.4801], ["O", 0.1501, 0.4022, 0.8256], ["Ta", 0.3823, 0.6501, 0.4821], ["Ta", 0.4881, 0.6985, 0.7348], ["O", 0.3111, 0.9346, 0.5907], ["O", 0.5853, 0.4686, 0.6171], ["O", 0.7691, 0.821, 0.5496], ["O", 0.1984, 0.2136, 0.4528], ["O", 0.5054, 0.7919, 0.6585], ["O", 0.3171, 0.5585, 0.4111], ["O", 0.0653, 0.4009, 0.6381], ["O", 0.1441, 0.3742, 0.3192], ["O", 0.0419, 0.9441, 0.6035], ["O", 0.5842, 0.701, 0.4697], ["Y", 0.9686, 0.5122, 0.4857], ["Ta", 0.0476, 0.5016, 0.8367], ["Ta", 0.6638, 0.9893, 0.6654], ["O", 0.6674, 0.9779, 0.4634], ["O", 0.8104, 0.1454, 0.7047], ["O", 0.3315, 0.5037, 0.7107], ["Ta", 0.3862, 0.231, 0.4661], ["O", 0.5816, 0.6098, 0.6943], ["O", 0.8837, 0.7078, 0.3315], ["Ta", 0.4371, 0.4131, 0.6641], ["Ta", 0.2106, 0.4884, 0.5817], ["Ta", 0.933, 0.8853, 0.3747], ["O", 0.0499, 0.1604, 0.2239], ["O", 0.3734, 0.8095, 0.4732], ["O", 0.4297, 0.3501, 0.7398], ["O", 0.975, 0.3983, 0.7451], ["Ta", 0.7995, 0.2475, 0.3238], ["Ta", 0.4328, 0.2078, 0.7927], ["H", 0.9531, 0.0787, 0.2163], ["H", 0.8807, 0.3243, 0.2086], ["H", 0.0053, 0.4315, 0.2449], ["H", 0.1308, 0.7475, 0.2369], ["H", 0.4846, 0.1414, 0.8935], ["H", 0.2101, 0.7142, 0.777], ["H", 0.7379, 0.8606, 0.7817], ["H", 0.5273, 0.95, 0.7627]]}, "structure_after_r2scan": {"lattice_angstrom": [[10.97, 0.0, 0.0], [-5.485, 9.5, 0.0], [0.0, 0.0, 24.839]], "sites_fractional": [["W", 0.1931, 0.6752, 0.0525], ["S", 0.859, 0.3426, 0.9887], ["S", 0.8601, 0.3411, 0.1146], ["W", 0.359, 0.0081, 0.0522], ["S", 0.0268, 0.6768, 0.9897], ["S", 0.0265, 0.6757, 0.1159], ["W", 0.1935, 0.1756, 0.0514], ["S", 0.8598, 0.8409, 0.9886], ["S", 0.86, 0.8436, 0.115], ["W", 0.3606, 0.5087, 0.0531], ["S", 0.0269, 0.1759, 0.9876], ["S", 0.0255, 0.1755, 0.1127], ["W", 0.5261, 0.842, 0.0521], ["S", 0.1969, 0.5101, 0.9896], ["S", 0.1921, 0.5077, 0.1157], ["W", 0.5265, 0.3424, 0.0523], ["S", 0.1929, 0.008, 0.9888], ["S", 0.1932, 0.0099, 0.1154], ["W", 0.6935, 0.6756, 0.0524], ["S", 0.3607, 0.3435, 0.9889], ["S", 0.3591, 0.3406, 0.1157], ["W", 0.8589, 0.0083, 0.0509], ["S", 0.5262, 0.6748, 0.9894], ["S", 0.5275, 0.6766, 0.1158], ["W", 0.6927, 0.1749, 0.0517], ["S", 0.3588, 0.8413, 0.9889], ["S", 0.3601, 0.8422, 0.1156], ["W", 0.8599, 0.5094, 0.0522], ["S", 0.5256, 0.1752, 0.9891], ["S", 0.5265, 0.175, 0.1152], ["W", 0.0265, 0.8427, 0.0525], ["S", 0.6934, 0.509, 0.9891], ["S", 0.6931, 0.5088, 0.1156], ["W", 0.0272, 0.343, 0.051], ["S", 0.6915, 0.0081, 0.9882], ["S", 0.6933, 0.0092, 0.1146], ["O", 0.4223, 0.5944, 0.802], ["Ta", 0.8883, 0.9789, 0.598], ["O", 0.8974, 0.3568, 0.2461], ["O", 0.917, 0.0166, 0.4273], ["O", 0.3979, 0.6039, 0.5544], ["O", 0.3112, 0.0254, 0.4625], ["Ta", 0.7934, 0.4073, 0.7494], ["O", 0.6087, 0.2594, 0.759], ["O", 0.1049, 0.6281, 0.4144], ["O", 0.7578, 0.8607, 0.3381], ["Ta", 0.2105, 0.8365, 0.4438], ["O", 0.915, 0.0574, 0.5227], ["Ta", 0.7542, 0.4647, 0.605], ["O", 0.4597, 0.1263, 0.8541], ["O", 0.3872, 0.2109, 0.3821], ["O", 0.0296, 0.3472, 0.4251], ["O", 0.8465, 0.4267, 0.8243], ["Ta", 0.3254, 0.8207, 0.661], ["O", 0.6148, 0.5091, 0.379], ["Y", 0.0669, 0.7579, 0.5918], ["O", 0.1791, 0.5502, 0.5095], ["O", 0.9161, 0.4411, 0.3442], ["Ta", 0.0024, 0.2758, 0.6956], ["O", 0.9571, 0.8787, 0.7275], ["O", 0.6552, 0.342, 0.3114], ["O", 0.8017, 0.4151, 0.672], ["O", 0.8871, 0.1357, 0.3164], ["Ta", 0.3335, 0.8383, 0.3022], ["O", 0.3242, 0.7427, 0.7299], ["O", 0.5759, 0.2755, 0.4579], ["Ta", 0.6486, 0.5512, 0.46], ["O", 0.0877, 0.7505, 0.5028], ["Ta", 0.4449, 0.1238, 0.5911], ["O", 0.7447, 0.0504, 0.6004], ["O", 0.3356, 0.2923, 0.8314], ["O", 0.0526, 0.5268, 0.9058], ["O", 0.5005, 0.8365, 0.2851], ["O", 0.0604, 0.0341, 0.3314], ["O", 0.1698, 0.8404, 0.6773], ["Ta", 0.7063, 0.9513, 0.2848], ["O", 0.8265, 0.2636, 0.4956], ["O", 0.9334, 0.5266, 0.5714], ["O", 0.7686, 0.8777, 0.6605], ["Ta", 0.6504, 0.1465, 0.4713], ["O", 0.4506, 0.4301, 0.4698], ["Ta", 0.1457, 0.5097, 0.3719], ["O", 0.5859, 0.9145, 0.7515], ["O", 0.3097, 0.2579, 0.2795], ["Ta", 0.0351, 0.2127, 0.4724], ["Ta", 0.4467, 0.2264, 0.3145], ["O", 0.0075, 0.1306, 0.6479], ["O", 0.3209, 0.8675, 0.3741], ["O", 0.6676, 0.1106, 0.2747], ["Y", 0.1482, 0.0385, 0.6889], ["Ta", 0.2883, 0.4, 0.7851], ["O", 0.8154, 0.5244, 0.4293], ["O", 0.8066, 0.7571, 0.4387], ["O", 0.3732, 0.2042, 0.5411], ["O", 0.292, 0.3915, 0.6165], ["O", 0.1083, 0.3124, 0.5354], ["O", 0.847, 0.665, 0.6398], ["O", 0.0767, 0.8666, 0.4045], ["O", 0.7815, 0.9388, 0.2243], ["Ta", 0.7963, 0.7261, 0.705], ["O", 0.6873, 0.7677, 0.7649], ["Ta", 0.1138, 0.1976, 0.2928], ["O", 0.2154, 0.6373, 0.3125], ["O", 0.4041, 0.0518, 0.2945], ["O", 0.1416, 0.6843, 0.8085], ["Ta", 0.7826, 0.5195, 0.3554], ["O", 0.5318, 0.0746, 0.5303], ["O", 0.2073, 0.8307, 0.2472], ["O", 0.6418, 0.2704, 0.5949], ["O", 0.7923, 0.5777, 0.748], ["O", 0.7162, 0.5273, 0.5245], ["O", 0.5003, 0.0213, 0.6583], ["O", 0.6967, 0.1704, 0.3886], ["O", 0.2903, 0.0561, 0.757], ["O", 0.1343, 0.2482, 0.7371], ["O", 0.2236, 0.6633, 0.6142], ["O", 0.3733, 0.2035, 0.6487], ["Ta", 0.7635, 0.8852, 0.4808], ["O", 0.1441, 0.3999, 0.8255], ["Ta", 0.3767, 0.6428, 0.4814], ["Ta", 0.4826, 0.6963, 0.7358], ["O", 0.3041, 0.9315, 0.5915], ["O", 0.5787, 0.4652, 0.618], ["O", 0.7616, 0.8176, 0.5507], ["O", 0.1913, 0.206, 0.4512], ["O", 0.5004, 0.79, 0.6586], ["O", 0.3087, 0.5531, 0.4106], ["O", 0.058, 0.3964, 0.6368], ["O", 0.1347, 0.3627, 0.322], ["O", 0.0354, 0.9391, 0.6037], ["O", 0.5786, 0.6956, 0.4695], ["Y", 0.9631, 0.5053, 0.4857], ["Ta", 0.0442, 0.502, 0.8365], ["Ta", 0.6592, 0.9875, 0.6655], ["O", 0.6594, 0.9726, 0.465], ["O", 0.8061, 0.1431, 0.7052], ["O", 0.3262, 0.5024, 0.7113], ["Ta", 0.3797, 0.2269, 0.4657], ["O", 0.5759, 0.6081, 0.6947], ["O", 0.881, 0.7037, 0.3325], ["Ta", 0.4304, 0.4103, 0.6647], ["Ta", 0.2051, 0.485, 0.5815], ["Ta", 0.9256, 0.8787, 0.3751], ["O", 0.0381, 0.154, 0.225], ["O", 0.3678, 0.8022, 0.4731], ["O", 0.4246, 0.3479, 0.7399], ["O", 0.9723, 0.3985, 0.744], ["Ta", 0.7921, 0.2401, 0.3245], ["Ta", 0.4257, 0.2035, 0.7922], ["H", 0.9426, 0.0709, 0.2169], ["H", 0.8748, 0.3196, 0.2096], ["H", 0.9938, 0.4329, 0.2465], ["H", 0.1254, 0.7494, 0.2332], ["H", 0.4955, 0.1444, 0.8904], ["H", 0.2032, 0.7139, 0.7765], ["H", 0.7304, 0.856, 0.784], ["H", 0.527, 0.9509, 0.7641]]}, "definitions": "The barrier for holes is the channel's valence edge less the insulator's, and that for electrons is the insulator's conduction edge less the channel's. By our own rule, the glass's valence edge passes over one filled level for every 20 anions, which in oxides usually puts it 0.2 to 0.7 eV under the highest, and with nitrogen can put it further. Its conduction edge passes over up to as many empty levels that are spread over fewer than ten atoms.", "run_times": ["r²SCAN and HSE06 on the channel in our DFT code, 2 runs (3 to 12 atoms): 22 to 28 s each on 16 vCPUs (AMD EPYC, Intel Xeon).", "melt, quench and vibrations of the glass with PET-MAD, 6 runs (102 atoms): 2,096 to 2,597 s each on 4 vCPUs (AMD EPYC).", "r²SCAN relaxation of the glass in our DFT code, 6 runs (102 atoms): 348 to 755 s each on 16 vCPUs (AMD EPYC).", "levels of the glass in our DFT code, once with HSE06 and twice with dielectric-dependent PBE0, 6 runs (102 atoms): 241 to 563 s each on 16 vCPUs (AMD EPYC).", "melt and quench of the film with PET-MAD, 16 runs (121 atoms): 1,140 to 2,093 s each on 4 vCPUs (AMD EPYC, Intel Xeon).", "relaxation of the sheet on the film with PET-MAD and D3, 16 runs (157 atoms): 261 to 845 s each on 4 vCPUs (AMD EPYC, Intel Xeon).", "r²SCAN+rVV10 relaxation of the stack in our DFT code, 16 runs (157 atoms): 61 to 223 s each on 16 vCPUs (AMD EPYC, Intel Xeon)."]}